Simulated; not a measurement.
{"formula": "Ba2PtGe", "space_group": "P2_1/m", "property": "optical response and colour of a metal", "method": {"name": "r²SCAN", "program": "dft", "known_error": "In our tests on 21 metals, its reflectance near 633 nm missed the measured one by 4 percentage points in the median, but by 19 to 28 in copper, TiN and AuAl₂, and in an earlier test by 38 in VN."}, "notes": ["The spectrum is that of independent particles, without local fields or spin–orbit coupling. The free electrons' damping isn't calculated, but taken as 0.1 eV. The transitions between bands are smeared by 0.1 eV, and their lifetimes, which would smooth peaks and dips, are left out.", "A reflectance is a flat surface's at normal incidence, and the colour is that of its mirror reflection in daylight. They and ε are means over polarisations. The film is free-standing and has that mean ε, and the sunlight is AM1.5G. The sphere is far smaller than the wavelength, and a value for a range is a mean over photon energy."], "values": {"unscreened_plasma_energy_of_free_electrons_eV": null, "polarisation_of_plasmon_and_onset": "none, as they are those of the mean ε", "lowest_plasmon_eV": null, "interband_onset_eV": null, "reflectance_percent": {"450 nm": 39, "550 nm": 40, "633 nm": 38, "650 nm": 39}, "permittivity_at_633_nm": {"ε1": 4.3, "ε2": 10}, "interband_ε2": {"0.5 eV": 26, "0.75 eV": 12, "1 eV": 15, "1.25 eV": 20, "1.5 eV": 15, "2 eV": 10, "3 eV": 9.5, "5 eV": 7.3}, "colour_CIELAB": {"L*": 70, "a*": -2, "b*": 1, "C*": 2}, "sunlight_absorbed_by_an_opaque_piece_percent": 57, "daylight_through_a_10_nm_film_percent": 37, "width_of_hyperbolic_range_eV": 0.0, "absorption_of_a_small_sphere_in_water_um2_per_um3": {"400 to 700 nm": 17, "700 to 1350 nm": 5.7}, "mean_interband_ε2_from_800_to_2500_nm": 16}, "structure": {"cell": {"a": 5.972, "b": 4.704, "c": 9.221, "beta": 100.87}, "sites": [["Ba", "2e", 0.2205, 0.25, 0.4365], ["Ba", "2e", 0.7244, 0.25, 0.9185], ["Pt", "2e", 0.1769, 0.25, 0.7748], ["Ge", "2e", 0.6894, 0.25, 0.2668]], "relaxed_in": "r²SCAN", "starting_structure": "a guess, made by putting other elements into a known structure and scaling its cell"}, "ground_state": {"method": "r²SCAN", "program": "dft", "energy_above_hull_meV_per_atom": 46, "magnetic_order": "none"}, "notes_on_the_results": {"notes": ["In this method it is a semimetal, whose few free carriers depend on how the Fermi level is smeared. Their plasma energy comes out about 1.3 eV (1.9 along b, 0.9 at 24° from a and 0.7 at 13° from c), which is too rough to count as a value, and the plasmon gets none either.", "Up to 8 eV, the mean ε₂ of the transitions between bands has a local peak of 20 at 1.2 eV. It is already over 1 at 0.3 eV, the lowest energy that is looked at, so no onset is given.", "At 633 nm, by axis, ε is −0.05 + 13i along b, 5.4 + 9.3i along a and 7.5 + 8.2i perpendicular to the ab plane. Depending on the polarisation, the reflectance runs from 33 to 47%, a contrast of 15 points by the unrounded values.", "The absorption of a small sphere of it in water has no strong, clear peak between 0.5 and 5 eV, but rises to 73 μm² per μm³ by 5 eV. The sphere's plasmon needs ε₁ near −3.5 and a small ε₂.", "From 3.48 eV to 4.94 eV, ε₁ is negative for one polarisation and positive for another, and that is the widest of several such stretches. But to count as hyperbolic it has to be larger in size than ε₂ in both, and no such range is 0.05 eV wide. Within that stretch it comes nearest at 4.40 eV, where ε is −1.7 + 6.9i along b and 1.5 + 6.8i at 13° from a."]}, "run_times": {"this_property": ["r²SCAN single point with independent-particle optics (8 atoms, 240 k-points, 120-point k-mesh for the optics, 152 bands, k·p interpolation between the k-points): 2.7 min on 4 vCPUs (Intel Xeon)."]}}